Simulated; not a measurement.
{"formula": "C12H20N14Ni", "space_group": "P-1", "property": "magnetic ground state among collinear orders", "method": {"name": "r²SCAN+rVV10", "program": "dft", "known_error": "On insulators without a U in our tests, it told rightly whether a magnet has a net moment or is an antiferromagnet in 124 of 135, missed measured ordered moments by 0.4 μB on average, and gave an order to 9 of 22 that really have none. Its competing phases and elements may have used any of our builds. Put on one zero, their energies agreed within 0.13 meV per atom in nine of ten, but about one magnetic run in fifty ended in another state."}, "notes": ["The moments are spins alone, and a site's is that within a sphere whose radius is about 0.4 of its atom's shortest bond.", "A label such as N3 counts that element's sites, in the structure's order.", "r²SCAN makes azides too stable beside N₂. So an azide can seem stable though the real one would release energy by giving off N₂.", "Without a U, the gap in r²SCAN+rVV10 of a compound with moments on an open d shell can be several times too narrow."], "caution": "Some of these results are doubtful; see the notes after them.", "values": {"magnetic_order": "ferromagnetic", "kind_of_order_is_decided_in_this_method": false, "net_moment_μB_per_formula_unit": 2.0, "magnetisation_T": 0.06, "site_moments_μB": {"Ni": 1.6, "N3": 0.04, "N5": 0.03}, "list_of_orders": [{"order": "spins opposed in none of the Ni–Ni pairs at 7.14 Å, all at 7.69 Å and all at 8.06 Å", "energy_meV_per_magnetic_atom": -0.3}, {"order": "spins opposed in none of the Ni–Ni pairs at 7.14 Å, none at 7.69 Å and all at 8.06 Å", "energy_meV_per_magnetic_atom": -0.3}, {"order": "spins opposed in all of the Ni–Ni pairs at 7.14 Å, none at 7.69 Å and none at 8.06 Å", "energy_meV_per_magnetic_atom": -0.3}, {"order": "spins opposed in all of the Ni–Ni pairs at 7.14 Å, all at 7.69 Å and none at 8.06 Å", "energy_meV_per_magnetic_atom": -0.3}, {"order": "parallel spins", "energy_meV_per_magnetic_atom": 0}]}, "structure": {"cell": {"a": 7.137, "b": 7.692, "c": 8.059, "alpha": 97, "beta": 102.28, "gamma": 111.88}, "sites": [["Ni", "1a", 0, 0, 0], ["C", "2i", 0.0818, 0.6204, 0.851], ["C", "2i", 0.2731, 0.5715, 0.918], ["C", "2i", 0.3058, 0.8483, 0.0827], ["C", "2i", 0.3721, 0.2907, 0.3499], ["C", "2i", 0.3879, 0.0305, 0.2106], ["C", "2i", 0.4203, 0.7207, 0.5541], ["N", "2i", 0.0218, 0.7907, 0.4128], ["N", "2i", 0.0647, 0.1552, 0.694], ["N", "2i", 0.1195, 0.7934, 0.9773], ["N", "2i", 0.1533, 0.1009, 0.8047], ["N", "2i", 0.2754, 0.1299, 0.197], ["N", "2i", 0.4054, 0.7317, 0.0683], ["N", "2i", 0.4384, 0.9009, 0.6546], ["H", "2i", 0.0664, 0.4974, 0.1562], ["H", "2i", 0.069, 0.6519, 0.7212], ["H", "2i", 0.2275, 0.4348, 0.9586], ["H", "2i", 0.263, 0.2731, 0.4302], ["H", "2i", 0.2783, 0.6001, 0.5559], ["H", "2i", 0.3583, 0.5655, 0.8217], ["H", "2i", 0.3164, 0.9405, 0.6425], ["H", "2i", 0.3987, 0.4264, 0.309], ["H", "2i", 0.4105, 0.7291, 0.4185], ["H", "2i", 0.4325, 0.2177, 0.8896]], "relaxed_in": "r²SCAN+rVV10", "starting_structure": "a measured one from the Crystallography Open Database"}, "ground_state": {"method": "r²SCAN+rVV10", "program": "dft", "energy_above_hull_meV_per_atom": 217}, "notes_on_the_results": {"notes": ["By their coarse meshes of k-points, the list's energies can be several meV off.", "Its volume ends 6% smaller than in the measured structure from which it began. The calculation leaves out thermal and zero-point expansion.", "The magnetic order is undecided, since the lowest states are too close to rank with confidence. One of them has opposed spins and no net moment, and the values are for another. The spins lie 7.1 Å or more apart and hardly couple, so they would be paramagnetic at all but the lowest temperatures.", "No state is clearly lower than this one, of those found from nine collinear starts. The list's distances and energies, per Ni, are from rougher runs with fewer k-points, on the structure relaxed from parallel spins. With the full k-points, and relaxed only where that promised a gain, the best other state lies 0.3 meV per Ni lower. That is so slight that parallel spins are shown by convention. The gap depends on the order: in r²SCAN+rVV10 and on the same k-points, another state, with opposed spins and no net moment, has a gap that is 0.09 eV wider. The list leaves out further states, from 0.0 up.", "Removing the spin costs 1.6 eV with no atom moved, so that wasn't relaxed."]}}